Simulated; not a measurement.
{"formula": "Nb4AlSiC2", "space_group": "P-6m2", "property": "relaxed structure and formation energy", "method": {"name": "r²SCAN", "program": "dft", "known_error": "On alloys and other crystals with few anions or none in our tests, it missed measured formation enthalpies by 0.05 eV per atom and volumes by 1.5% on average. Its competing phases and elements may have used any of our builds. Put on one zero, their energies agreed within 0.13 meV per atom in nine of ten, but about one magnetic run in fifty ended in another state."}, "notes": ["A learned potential took the relaxation's first steps, and DFT finished it. No distortion of lower symmetry was looked for, except any that an order of spins or orbitals brings, so the crystal may be unstable against one.", "The hull is built from a list of measured and predicted phases of these elements, in the same method. Most of those were relaxed by a learned potential and then loosely by DFT, which in a few left the potential's cell as it was.", "In our tests the cohesive energies of 22 transition metals missed by 0.4 eV per atom on average, and a compound carries its elements' errors in proportion.", "The states at the Fermi level are averaged over about 0.1 eV.", "A label such as Nb1 counts that element's sites, in the structure's order.", "Our list of phases has no other structure of this formula, so none was compared."], "structure": {"cell": {"a": 3.164, "c": 13.141}, "sites": [["Nb", "2g", 0, 0, 0.3533], ["Nb", "2h", "1/3", "2/3", 0.1675], ["Al", "1a", 0, 0, 0], ["Si", "1d", "1/3", "2/3", 0.5], ["C", "2i", "2/3", "1/3", 0.2591]], "relaxed_in": "r²SCAN", "before_relaxation": {"source": "a calculated one from the Open Quantum Materials Database", "space_group": "P-6m2", "cell": {"a": 3.174, "c": 13.21}, "sites": [["Nb", "2g", 0, 0, 0.3528], ["Nb", "2h", "1/3", "2/3", 0.1667], ["Al", "1a", 0, 0, 0], ["Si", "1d", "1/3", "2/3", 0.5], ["C", "2i", "2/3", "1/3", 0.2585]]}}, "values": {"formation_energy_eV_per_atom": -0.597, "energy_above_hull_meV_per_atom": 76, "cohesive_energy_eV_per_atom": 6.75, "band_gap_eV": 0.0, "states_at_fermi_level_per_eV_per_atom": 0.29, "unenhanced_sommerfeld_coefficient_mJ_per_K2_per_mol_of_atoms": 0.69, "density_g_per_cm3": 6.57, "volume_Å3_per_atom": 14.24, "magnetic_order": "none", "dimensions_of_bonding": 3, "is_polar": false, "nearest_neighbours_Å": {"Nb–C": 2.19, "Nb–Si": 2.66, "Nb–Al": 2.86}, "neighbours": {"Nb1": "3 C at 2.21 Å, 3 Si at 2.66 Å and 9 Nb (3 at 3.05 and 6 at 3.16 Å)", "Nb2": "3 C at 2.19 Å, 3 Al at 2.86 Å and 9 Nb (3 at 3.05 and 6 at 3.16 Å)", "Al": "6 Nb at 2.86 Å and 6 Al at 3.16 Å [anticuboctahedron]", "Si": "6 Nb at 2.66 Å [trigonal prism]", "C": "6 Nb (3 at 2.19 and 3 at 2.21 Å) [CNb₆ octahedron]"}, "shortest_distances_of_other_pairs_Å": {"Si–Si": 3.16}, "lowest_mixture_of_other_formulas": [{"formula": "Nb6C5", "space_group": "P3_112", "share_of_atoms": 0.487, "formation_energy_eV_per_atom": -0.702, "structure_is_by_analogy": true}, {"formula": "Nb10Si6C", "space_group": "P-31m", "share_of_atoms": 0.328, "formation_energy_eV_per_atom": -0.747, "structure_is_by_analogy": true}, {"formula": "NbAl3", "space_group": "I4/mmm", "share_of_atoms": 0.167, "formation_energy_eV_per_atom": -0.481, "structure_is_from": "the Materials Project"}, {"formula": "SiC", "space_group": "P6_3mc", "share_of_atoms": 0.019, "formation_energy_eV_per_atom": -0.3, "structure_is_from": "our own calculations"}], "energy_above_that_mixture_meV_per_atom": 76}, "notes_on_the_results": {"notes": ["Through its 3 C, each Nb shares edges with 3 Nb, and corners with 9 Nb (Nb–C–Nb 92 to 179°). That count leaves out Al and Si.", "The formation energy is relative to bcc Nb, fcc Al, diamond Si and graphite.", "No lower state came from starting with parallel spins."]}, "run_times": {"relaxation_and_ground_state": ["The learned potential PET-MAD, first guess at the structure, which DFT may not use (8 atoms): 11 s on 4 vCPUs (AMD EPYC).", "r²SCAN single point, 5 runs (8 atoms): from 11 s (363 k-points, light settings) to 27 s (1,024 k-points) on 4 vCPUs (Intel Xeon), summing to 88 s.", "r²SCAN relaxation (8 atoms, 432 k-points, 5 steps): 24 s on 4 vCPUs (Intel Xeon).", "r²SCAN relaxation (8 atoms, 1,024 k-points, 4 steps): 7 s on 16 vCPUs (AMD EPYC).", "r²SCAN single point with band energies (8 atoms, 441 k-points, bands at 164 k-points): 39 s on 4 vCPUs (Intel Xeon).", "Together these used 13 vCPU-minutes."]}}